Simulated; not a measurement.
{"formula": "Cu2MgO4", "space_group": "I4_1/a", "property": "Raman spectrum", "method": {"name": "harmonic modes at Γ, from force constants, Born charges and Raman tensors by perturbation theory in r²SCAN, with Placzek's formula for a powder's areas at 532 nm and 300 K, off resonance", "program": "The DFT code, with our own scripts for the modes, their symmetries and their areas", "known_error": "In our tests on 40 insulators, half of 110 measured Raman lines were met within 1.4%, and nine in ten within 7%; the line of largest area was the one that is measured strongest in 8 of 10 crystals (whose spectra we took from memory), and no efficiency was set against a measured one."}, "notes": ["Strongest means of largest area. Widths aren't calculated, and a narrow line may stand taller.", "Only a few kinds of bond are examined in naming a mode's motion, so it may also stretch others.", "The remaining notes are on the crystal's structure and ground state.", "In our tests on oxides and fluorides of Cu or Ag that is beyond divalent, the gap in r²SCAN was typically 45 to 65% narrower than HSE06's, which may itself be too wide."], "caution": "Some of these results are doubtful; see the notes after them.", "structure": {"origin_choice": 2, "cell": {"a": 5.368, "c": 9.313}, "sites": [["Cu", "8c", 0, 0, 0], ["Mg", "4b", 0, 0.25, 0.625], ["O", "16f", 0.1569, 0.0468, 0.8272]], "relaxed_in": "r²SCAN", "starting_structure": "a calculated one from the Materials Project"}, "values": {"lines_allowed_by_symmetry": 11, "strongest_line_cm-1": 532, "strongest_line_percent_of_area": 60, "strongest_line_efficiency_1e-9_per_cm_per_sr": 10000, "total_efficiency_1e-9_per_cm_per_sr": 16000, "lines": [{"frequency_cm-1": 178, "symmetry": "Bg", "area_percent_of_strongest": 3, "kinetic_energy_and_motion": "Mg 98%"}, {"frequency_cm-1": 232, "symmetry": "Ag", "area_percent_of_strongest": 3, "kinetic_energy_and_motion": "O 100%"}, {"frequency_cm-1": 258, "symmetry": "Eg", "area_percent_of_strongest": 5, "kinetic_energy_and_motion": "Mg 81%, O 19%"}, {"frequency_cm-1": 316, "symmetry": "Eg", "area_percent_of_strongest": 7, "kinetic_energy_and_motion": "O 81%, Mg 19%"}, {"frequency_cm-1": 335, "symmetry": "Bg", "area_percent_of_strongest": 10, "kinetic_energy_and_motion": "O 99%"}, {"frequency_cm-1": 498, "symmetry": "Eg", "area_percent_of_strongest": 9, "kinetic_energy_and_motion": "O 100%"}, {"frequency_cm-1": 510, "symmetry": "Bg", "area_percent_of_strongest": 10, "kinetic_energy_and_motion": "O 99%"}, {"frequency_cm-1": 532, "symmetry": "Ag", "area_percent_of_strongest": 100, "kinetic_energy_and_motion": "O 100%; stretches Cu–O"}, {"frequency_cm-1": 577, "symmetry": "Ag", "area_percent_of_strongest": 5, "kinetic_energy_and_motion": "O 100%; stretches Cu–O"}, {"frequency_cm-1": 610, "symmetry": "Eg", "area_percent_of_strongest": 6, "kinetic_energy_and_motion": "O 100%; stretches Cu–O"}, {"frequency_cm-1": 675, "symmetry": "Bg", "area_percent_of_strongest": 9, "kinetic_energy_and_motion": "O 100%; stretches Cu–O"}], "optical_modes_by_where_symmetry_allows_them": {"Raman": "3Ag + 4Bg + 4Eg", "infrared": "6Au + 6Eu", "neither Raman nor infrared": "6Bu"}, "mean_electronic_permittivity": 9.08}, "ground_state": {"method": "r²SCAN", "program": "dft", "energy_above_hull_meV_per_atom": 12, "magnetic_order": "none"}, "notes_on_the_results": {"notes": ["In the vibration at 532 cm⁻¹, with the largest move of an atom taken as 0.1 Å, the first-order changes of length include +0.05 to +0.06 Å for Cu–O (1.82 to 1.83 Å long) and −0.06 Å for Mg–O (2.19 to 2.33 Å long).", "With a least direct gap of only 1.01 eV in r²SCAN, the Raman strengths are rough, and in our test a gap of 1.2 eV gave ZnO the wrong strongest line. They grow fast as a gap narrows, so any error in the gap shows in them, and a laser of 2.33 eV that is near the real gap, or above it, gives other strengths, by resonance.", "A separate calculation of its harmonic spectrum, by frozen waves, found no imaginary mode at its own wavevectors.", "The remaining notes are on the crystal's structure and ground state.", "The crystal's relaxation moved far from the starting structure."]}, "run_times": {"this_property": ["r²SCAN DFPT Γ-point phonons, permittivity and Born charges with their ground state (14 atoms, 6×6×6 k-mesh, further k-points of its own for the field's response): 41 s on 16 vCPUs (AMD EPYC).", "r²SCAN DFPT Raman tensors and χ⁽²⁾ with their ground state (14 atoms, 5×5×5 k-mesh, further k-points of its own for the field's response): 67 s on 16 vCPUs (AMD EPYC).", "Together these used 29 vCPU-minutes."]}}